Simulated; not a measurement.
{"formula": "PdS2", "space_group": "Pbca", "property": "point defect", "of": {"defect": "F on S's site"}, "method": {"name": "HSE06 supercell at one k-point, with the atoms held where r²SCAN+rVV10 left them after a search in PBEsol, and corrected for its size", "program": "VASP 6.6.1, with our DFT code for the band gap and the permittivities, and pydefect 0.10.1 for the correction", "known_error": "Twenty donors' levels were 0.13 eV from measured ones on average, but the eight deeper than 0.1 eV were 0.3 off and the worst 1.2; those tests had no host whose gap r²SCAN closes."}, "notes": ["Only the nearest neighbours are listed, so longer bonds may be left out."], "caution": "Some of these results are doubtful; see the notes after them.", "structure": {"cell": {"a": 5.479, "b": 5.562, "c": 7.511}, "sites": [["Pd", "4a", 0, 0, 0], ["S", "8c", 0.1049, 0.1104, 0.4175]], "relaxed_in": "r²SCAN+rVV10", "starting_structure": "a measured one from the Crystallography Open Database"}, "values": {"host_band_gap_eV": 0.86, "stable_charges": [0, -1], "further_charges_may_be_stable": true, "transition_levels": [{"charges": "0/-1", "above_valence_band_eV": 0.22, "below_conduction_band_eV": 0.64}]}, "ground_state": {"method": "r²SCAN+rVV10", "program": "our DFT code", "energy_above_hull_meV_per_atom": 0, "magnetic_order": "none"}, "notes_on_the_results": {"notes": ["Charges from +1 to −3 were calculated, in a supercell of 48 atoms whose images lie 10.8 Å apart. There, at one mean-value k-point, away from Γ, VASP relaxed 16 defect structures with PBEsol, and then, with r²SCAN+rVV10, the best at each charge that the defect held. A relaxation stops, often at its first step in the second functional, once it is predicted to gain under 4 meV more in the first or 8 meV in the second, and that gain is counted. One that runs out of steps may have up to 50 meV left. The size correction (after Kumagai and Oba) uses a static permittivity of 6.8 to 16.5 by axis. That permittivity may not be converged.", "VASP then ran HSE06 on two of the defect's structures and on the perfect cell, with the atoms held. Those are the states that were stable in r²SCAN or might become so, and the hybrid hasn't tested any other charge. The valence-band top is the perfect cell's highest level, moved by r²SCAN's step from its k-point to the true top, and the gap of 0.9 eV is HSE06's by our DFT code.", "As the Fermi level rises through the gap, the defect's charge goes from 0 to −1. (0/−1) lies 0.22 eV above the valence-band top and 0.64 eV below the conduction-band bottom. No positive state was found to be stable in the gap.", "Counting from the valence-band top, the study from r²SCAN+rVV10's energies, in the same gap, has (0/−1) shallow, about 0.063 eV from the valence-band top by a hydrogen-like model. Not all of that study's levels are settled.", "At a charge of 0, with one unpaired electron and 45% of the atoms' spin on one S, it has 2 Pd at 2.13 Å, where S had 1 S at 2.09 Å and 2 Pd at 2.33 Å, and lies 0.6 Å off the site. At a charge of −1, it has 2 Pd at 2.12 to 2.14 Å, where S had 1 S at 2.09 Å and 2 Pd at 2.33 Å, and lies 0.6 Å off the site.", "The study in r²SCAN has this doubt. By a count of its electrons it could be a donor, but no run at a positive charge gave a state that is counted. r²SCAN's valence band lies above HSE06's, and may cover a donor level. So any level near that band may be wrong, and a positive charge may be stable.", "The remaining notes are on the crystal's structure and ground state.", "Learned potentials relaxed some other structures of this formula and put them higher, and DFT didn't calculate them, so one may still be lower.", "In r²SCAN+rVV10, a gap as narrow as this crystal's is often half the real one, or less."]}, "run_times": {"this_property": ["Our DFT code, r²SCAN single point, 2 runs (12 atoms): 6 s (36 k-points) and 14 s (200 k-points) on 4 vCPUs (Intel Xeon).", "Our DFT code, r²SCAN single point with band energies, 3 runs (12 atoms, 96 k-points): from 10 s (bands at 4 k-points) to 24 s (bands at 117 k-points) on 4 vCPUs (Intel Xeon 6975P-C), summing to 47 s.", "Our DFT code, r²SCAN single point with band energies (12 atoms, 96 k-points, bands at 16 k-points): 3 s on one H100 GPU.", "Our DFT code, HSE06 single point with band energies (12 atoms, 64 k-points, bands at 4 k-points): 50 s on 16 vCPUs (AMD EPYC).", "Our DFT code, HSE06 single point (12 atoms, 64 k-points): 26 s on 16 vCPUs (AMD EPYC).", "Our DFT code, r²SCAN DFPT Γ-point phonons, permittivity and Born charges with their ground state (12 atoms, 96 k-points, further k-points of its own for the field's response): 5 s on one H100 GPU.", "pydefect, finite-size charge corrections, 18 runs: 2 s each on 4 vCPUs, summing to 36 s.", "Its runs, timed or not, include those on the perfect crystal, and the semilocal search for the defect's structures."]}}